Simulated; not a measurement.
{"formula": "Cu2HgSnTe3Se", "space_group": "Cm", "property": "Seebeck coefficient against doping and temperature", "of": {"carriers": "electrons"}, "method": {"name": "Boltzmann equation at a constant relaxation time, on HSE06's bands with spin–orbit coupling, as our own script fitted them to its levels and r²SCAN's", "program": "The DFT code and BoltzTraP2 26.3.1", "known_error": "In our tests on five undoped semimetals at 300 K, it had the wrong sign in two, and missed the measured coefficients by 8 to 79 μV/K, while it gave another, Fe₂VAl, a false gap of about 1 eV. In later tests with the DFT code on ScAs and WSi₂, whose bands overlap by over 1 eV, it had the right signs, and missed their small coefficients by up to 7 μV/K. Our only test on a doped crystal whose bands overlap by over 0.1 eV in r²SCAN was Cu₃SbSe₄, which is really a semiconductor, and there it missed measured coefficients by up to 370 μV/K."}, "notes": ["BoltzTraP2 interpolated the bands from 571 k-points that symmetry leaves distinct, and misses further points near the edges by about 2 meV.", "The undoped values hang on the gap, and the coefficient above all on the assumption that electrons and holes have the same relaxation time.", "Each mass is that of one parabolic band with as many electrons and the same conductivity or Seebeck coefficient. Those are of the electrons alone, and count the undoped crystal's own among them.", "The values without an axis are for grains of all orientations side by side. In so low a symmetry the axes are the conductivity's principal ones, which are found anew at each doping and temperature.", "While one sign of carrier conducts, the coefficient depends on how the relaxation time changes with energy, and not on its length. The second set of values has scattering in proportion to the density of states, which in doped crystals missed measurements by more, nearly always falling short, and sometimes had the wrong sign.", "Doping only moves the Fermi level in the static crystal's bands, which is crude at 10²¹ per cm³. Phonon drag and polarons are left out, and whether the crystal can be so doped or so heated isn't calculated.", "The remaining notes are on the crystal's structure and ground state.", "r²SCAN+rVV10 puts Cu's and Ag's filled d levels too high, so such a compound's gap is typically 0.6 to 1.1 eV too narrow, and can close."], "caution": "Some of these results are doubtful; see the notes after them.", "structure": {"cell": {"a": 8.655, "b": 8.669, "c": 7.407, "beta": 125.39}, "sites": [["Cu", "4b", 0, 0.2369, 0], ["Hg", "2a", 0.4895, 0, 0.4827], ["Sn", "2a", 0.0054, 0, 0.4811], ["Te", "2a", 0.6091, 0, 0.2001], ["Te", "4b", 0.1389, 0.2472, 0.775], ["Se", "2a", 0.1045, 0, 0.2092]], "relaxed_in": "r²SCAN+rVV10", "starting_structure": "a calculated one from the Open Quantum Materials Database"}, "values": {"net_doping_per_cm3": [1e+18, 1e+19, 1e+20, 1e+21], "seebeck_coefficient_microvolt_per_K": {"300 K": [-266, -114, -39, null], "600 K": [-149, -178, -78, null], "900 K": [-105, -158, -113, null]}, "seebeck_coefficient_with_scattering_by_density_of_states_microvolt_per_K": {"300 K": [-220, -70, 1, null], "600 K": [-190, -122, -12, null], "900 K": [-152, -132, -30, null]}, "seebeck_coefficient_by_axis_microvolt_per_K": {"best conducting": {"300 K": [-266, -114, -38, null], "600 K": [-150, -179, -77, null], "900 K": [-110, -162, -112, null]}, "second": {"300 K": [-262, -113, -39, null], "600 K": [-135, -177, -78, null], "900 K": [-90, -150, -113, null]}, "third": {"300 K": [-271, -113, -39, null], "600 K": [-162, -177, -78, null], "900 K": [-115, -162, -115, null]}}, "conductivity_over_relaxation_time_1e18_per_ohm_m_s": {"300 K": [0.17, 1.7, 13, null], "600 K": [0.57, 1.7, 13, null], "900 K": [1.7, 2.3, 12, null]}, "conductivity_over_relaxation_time_by_axis_1e18_per_ohm_m_s": {"best conducting": {"300 K": [0.2, 1.9, 15, null], "600 K": [0.67, 1.9, 15, null], "900 K": [2.0, 2.7, 14, null]}, "second": {"300 K": [0.16, 1.6, 12, null], "600 K": [0.54, 1.5, 12, null], "900 K": [1.6, 2.1, 11, null]}, "third": {"300 K": [0.15, 1.5, 11, null], "600 K": [0.52, 1.5, 11, null], "900 K": [1.5, 2.1, 11, null]}}, "undoped_seebeck_coefficient_microvolt_per_K": {"300 K": -145, "600 K": -113, "900 K": -95}, "undoped_seebeck_coefficient_with_scattering_by_density_of_states_microvolt_per_K": {"300 K": -273, "600 K": -193, "900 K": -153}, "undoped_seebeck_coefficient_by_axis_microvolt_per_K": {"best conducting": {"300 K": -118, "600 K": -111, "900 K": -100}, "second": {"300 K": -156, "600 K": -100, "900 K": -80}, "third": {"300 K": -170, "600 K": -130, "900 K": -105}}, "undoped_conductivity_over_relaxation_time_1e18_per_ohm_m_s": {"300 K": 0.037, "600 K": 0.52, "900 K": 1.6}, "undoped_conductivity_over_relaxation_time_by_axis_1e18_per_ohm_m_s": {"best conducting": {"300 K": 0.044, "600 K": 0.6, "900 K": 1.9}, "second": {"300 K": 0.035, "600 K": 0.49, "900 K": 1.6}, "third": {"300 K": 0.033, "600 K": 0.46, "900 K": 1.5}}, "undoped_carriers_of_each_sign_per_cm3": {"300 K": 1.6e+17, "600 K": 2.4e+18, "900 K": 8.5e+18}, "fermi_level_above_the_conduction_band_bottom_eV": {"300 K": [-0.01, 0.09, 0.34, null], "600 K": [-0.03, 0.06, 0.32, null], "900 K": [0.0, 0.04, 0.29, null]}, "conductivity_mass_in_electron_masses": {"300 K": [0.17, 0.17, 0.22, null], "600 K": [0.18, 0.18, 0.23, null], "900 K": [0.19, 0.2, 0.24, null]}, "seebeck_mass_in_electron_masses": {"300 K": [0.18, 0.2, 0.28, null], "600 K": [0.2, 0.2, 0.29, null], "900 K": [0.23, 0.23, 0.3, null]}, "highest_power_factor_over_relaxation_time_1e10_W_per_m_K2_s": {"300 K": 2.4, "600 K": 8.4, "900 K": 17}, "doping_at_that_power_factor_per_cm3": {"300 K": 2e+20, "600 K": 2e+20, "900 K": 2e+20}, "seebeck_coefficient_at_that_power_factor_microvolt_per_K": {"300 K": -33, "600 K": -62, "900 K": -88}, "with_a_coefficient_of_at_least_100_microvolt_per_K": {"highest_power_factor_over_relaxation_time_1e10_W_per_m_K2_s": {"300 K": 2.1, "600 K": 6.6, "900 K": 16}, "doping_at_that_power_factor_per_cm3": {"300 K": 1e+19, "600 K": 5e+19, "900 K": 1e+20}, "seebeck_coefficient_at_that_power_factor_microvolt_per_K": {"300 K": -111, "600 K": -101, "900 K": -101}}, "gap_of_these_bands_eV": 0.15}, "ground_state": {"method": "r²SCAN+rVV10", "program": "dft", "energy_above_hull_meV_per_atom": 16, "magnetic_order": "none"}, "notes_on_the_results": {"notes": ["The bands are r²SCAN's, corrected by a fit to HSE06's own levels at 50 k-points. Near the edges the fit misses a point that is left out of it by about 18 meV, on average.", "The bands have a gap of 0.15 eV, against an overlap of 0.28 eV in r²SCAN with spin–orbit coupling. HSE06 was made self-consistent on a thin k-mesh, which can widen a narrow gap by about 0.05 eV.", "Within 0.3 eV of their bottom, the conduction bands have minima at the zone-boundary point k = (1, 0, −0.5) (one valley) and at Γ (one valley, 0.07 eV higher). Here k is in the reciprocal axes of the conventional cell. Valleys with a barrier of under 15 meV between them count as one.", "If the real crystal has a gap, even HSE06 may leave it too narrow or closed, since the structure was relaxed without one, which can move the bonds that set it.", "The undoped crystal's own electrons and holes change the coefficient by 10 μV/K or more up to 10¹⁸ per cm³ at 300 K, up to 10¹⁹ at 600 K and up to 10¹⁹ at 900 K, and the second set's often at heavier doping and lower temperature too. Those values hang on the gap, and on giving electrons and holes the same relaxation time.", "A null Seebeck coefficient at one doping is where the Fermi level would lie over 0.5 eV beyond the gap, which wasn't calculated.", "The highest power factor is sought among the dopings of 10¹⁷ to 10²¹ per cm³ that give the coefficient the carriers' own sign, and leave the Fermi level within 0.5 eV of the gap. At 300, 600 and 900 K its coefficient is under 100 μV/K in size, so the carriers' own conduction of heat would leave a poor thermoelectric."]}, "run_times": {"this_property": ["r²SCAN single point (8 atoms, 45 k-points): 14 s on 4 vCPUs (AMD EPYC).", "r²SCAN single point (8 atoms, 384 k-points): 22 s on 16 vCPUs (AMD EPYC).", "r²SCAN single point with band energies (8 atoms, 200 k-points, bands at 303 k-points): 37 s on 16 vCPUs (AMD EPYC).", "r²SCAN single point with band energies, 2 runs (8 atoms, 200 k-points): 31 s (bands at 9 k-points) and 33 s (bands at 14 k-points) on 4 vCPUs (AMD EPYC).", "r²SCAN+SOC single point with band energies, 14 runs (8 atoms, 245 k-points): from 48 s (bands at 3 k-points) to 93 s (bands at 86 k-points) on 16 vCPUs (AMD EPYC), summing to 17 min.", "Gaussian-process model of a hybrid's correction to the bands, 4 runs: 3 to 6 s each on 4 vCPUs (AMD EPYC), summing to 18 s.", "HSE06+SOC single point with band energies, 3 runs (8 atoms, 16 k-points, light settings): from 4.3 min (bands at 12 k-points) to 4.4 min (bands at 18 k-points) on 16 vCPUs (AMD EPYC), summing to 13 min.", "BoltzTraP2, band interpolation and Boltzmann transport (8 atoms, 8 bands, 571 irreducible k-points): 35 s on 4 vCPUs (AMD EPYC).", "BoltzTraP2, band interpolation and search for valleys (8 atoms, 8 bands, 571 irreducible k-points): 34 s on 4 vCPUs (AMD EPYC).", "Together these used 8.5 vCPU-hours."]}}